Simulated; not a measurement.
{"formula": "Ba2HoCu3O6", "space_group": "P4/mmm", "property": "relaxed structure and formation energy", "method": {"name": "r²SCAN", "program": "our DFT code", "known_error": "On compounds of trivalent lanthanides with 4f in the core in our tests, it missed measured volumes by 1.5% and five formation enthalpies by 0.1 eV per atom on average. Its competing phases and elements may have used any of our builds. Put on one zero, their energies agreed within 0.13 meV per atom in nine of ten, but about one magnetic run in fifty ended in another state."}, "notes": ["A learned potential took the relaxation's first steps, and DFT finished it. No distortion of lower symmetry was looked for, except any that an order of spins or orbitals brings, so the crystal may be unstable against one.", "The hull is built from a list of measured and predicted phases of these elements, in the same method. Most of those were relaxed by a learned potential and then loosely by DFT, which in a few left the potential's cell as it was.", "A label such as Cu1 counts that element's sites, in the structure's order.", "The formation energy is relative to bcc Ba, hcp Ho (taken without spin, though weak 5d moments would lower that metal by about 20 meV per atom in r²SCAN with 4f frozen), fcc Cu and O₂ molecules.", "Our list of phases has no other structure of this formula, so none was compared.", "Ho is calculated as trivalent, with its 4f electrons held in the core, so their moment and levels are left out. Its PAW file is pslibrary's, regenerated with an added f projector that was set by agreement with VASP.", "Holding 4f in the core leaves false steps in formation energy from one lanthanide to the next. In our tests against measurement, and relative to La₂O₃, the sesquioxides in plain r²SCAN are bound too weakly by 0.4 eV for each Pr, 0.25 for Nd and 0.1 for Sm, and too strongly by up to 0.1 for Tb to Er and 0.2 for Tm. Gd's and Lu's, with 4f in the valence, are 0.15 and 0.2 too weak on that scale. The steps are smaller in alloys. The energy above the hull mostly cancels these steps. r²SCAN binds monovalent Cu in oxides too weakly against divalent Cu and the metal, by about 0.1 eV for each Cu atom in our test against measurement. So it makes Cu₂O unstable against CuO and Cu, though the real one is stable. A frozen 4f shell overstates the lanthanides' contraction. In our r²SCAN tests against measured cells, insulators' volumes were typically 2% too large with Pr or Nd and 1 to 2% too small with Dy to Tm, against 0.5% too large with Y, La or Lu.", "Its gap is called direct or indirect in the zone of the magnetic cell, which is twice as large as the crystal's primitive cell and folds its bands.", "r²SCAN can choose the wrong magnetic order, or give one to a crystal that really has none."], "caution": "Some of these results are doubtful; see the notes after them.", "structure": {"cell": {"a": 3.838, "c": 11.886}, "sites": [["Ba", "2g", 0, 0, 0.3056], ["Ho", "1a", 0, 0, 0], ["Cu", "1d", 0.5, 0.5, 0.5], ["Cu", "2h", 0.5, 0.5, 0.1334], ["O", "2h", 0.5, 0.5, 0.3488], ["O", "4i", 0, 0.5, 0.1191]], "relaxed_in": "r²SCAN", "before_relaxation": {"source": "a calculated one from the Materials Project", "space_group": "P4/mmm", "cell": {"a": 3.881, "c": 12.127}, "sites": [["Ba", "2g", 0, 0, 0.3038], ["Ho", "1a", 0, 0, 0], ["Cu", "1d", 0.5, 0.5, 0.5], ["Cu", "2h", 0.5, 0.5, 0.1339], ["O", "2h", 0.5, 0.5, 0.3505], ["O", "4i", 0, 0.5, 0.1192]]}}, "values": {"formation_energy_eV_per_atom": -2.147, "energy_above_hull_meV_per_atom": 0, "band_gap_eV": 0.17, "gap_is_direct": false, "least_direct_gap_eV": 0.63, "density_g_per_cm3": 6.89, "volume_Å3_per_atom": 14.59, "magnetic_order_without_4f_moments": "antiferromagnetic", "kind_of_order_is_decided_in_this_method": true, "net_moment_without_4f_moments_μB_per_formula_unit": 0.0, "dimensions_of_bonding": 3, "is_polar": false, "nearest_neighbours_Å": {"Cu–O": 1.8, "Ho–O": 2.38, "Ba–O": 2.76}, "neighbours": {"Ba": "8 O (4 at 2.76 and 4 at 2.93 Å)", "Ho": "8 O at 2.38 Å [HoO₈ cube]", "Cu1": "2 O at 1.80 Å (180° apart)", "Cu2": "5 O (4 at 1.93 and 1 at 2.56 Å)", "O1": "2 Cu at 1.80 and 2.56 Å and 4 Ba at 2.76 Å", "O2": "2 Cu at 1.93 Å (170° apart), 2 Ho at 2.38 Å and 2 Ba at 2.93 Å"}, "shortest_distances_of_other_pairs_Å": {"Ho–Cu": 3.14, "Cu–Cu": 3.17, "Ba–Cu": 3.4, "Ba–Ho": 3.63, "Ba–Ba": 3.84, "Ho–Ho": 3.84}, "lowest_mixture_of_other_formulas": [{"formula": "BaHo2CuO5", "space_group": "Pnma", "share_of_atoms": 0.375, "formation_energy_eV_per_atom": -3.037, "structure_is_from": "the Materials Project"}, {"formula": "BaCuO2", "space_group": "Cmcm", "share_of_atoms": 0.333, "formation_energy_eV_per_atom": -1.864, "structure_is_from": "the Materials Project"}, {"formula": "BaCu2O2", "space_group": "I4_1/amd", "share_of_atoms": 0.208, "formation_energy_eV_per_atom": -1.495, "structure_is_from": "the Materials Project"}, {"formula": "CuO", "space_group": "C2/c", "share_of_atoms": 0.083, "formation_energy_eV_per_atom": -0.771, "structure_is_from": "the Materials Project"}], "energy_above_that_mixture_meV_per_atom": -11}, "notes_on_the_results": {"notes": ["Through its 8 O, Ba shares faces with 4 Ba, 1 Ho and 4 Cu, and corners with 4 Ba, 4 Ho and 4 Cu. Through its 8 O, Ho shares faces with 2 Ba, edges with 4 Ho and 8 Cu, and corners with 8 Ba. Through its 2 O, Cu1 shares corners with 8 Ba and 2 Cu (Cu–O–Cu 180°). Through its 5 O, Cu2 shares faces with 4 Ba, edges with 4 Ho, and corners with 5 Cu (Cu–O–Cu 170 to 180°).", "The relaxed crystal is itself among the listed phases, one from the Materials Project, and the Materials Project or the COD lists a sample in its space group.", "Without a U, the gap in r²SCAN of a compound with moments on an open d shell can be several times too narrow."]}, "run_times": {"relaxation_and_ground_state": ["Our DFT code, r²SCAN single point, 13 runs: from 11 s (12 atoms, 144 k-points, light settings) to 40 s (24 atoms, 72 k-points, spin-polarised, light settings) on 4 vCPUs (AMD EPYC), summing to 5.6 min.", "Our DFT code, r²SCAN single point, 4 runs (spin-polarised): from 18 s (12 atoms, 486 k-points) to 28 s (24 atoms, 72 k-points, light settings) on 16 vCPUs (AMD EPYC), summing to 85 s.", "Our DFT code, r²SCAN relaxation, 3 runs (6 steps): from 13 s (12 atoms, 200 k-points) to 27 s (24 atoms, 100 k-points, spin-polarised) on 16 vCPUs (AMD EPYC), summing to 60 s.", "Our DFT code, r²SCAN single point with band energies, 2 runs (24 atoms, 100 k-points, spin-polarised): 15 s (bands at 6 k-points) and 35 s (bands at 59 k-points) on 16 vCPUs (AMD EPYC).", "Together these used 74 vCPU-minutes."]}}